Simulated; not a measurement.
{"formula": "CsCr(SeO4)2", "space_group": "P-3", "property": "magnetocrystalline anisotropy and orbital moments", "method": {"name": "r²SCAN with spin–orbit coupling, in the projected form, by second variation", "program": "dft", "known_error": "On insulators with first-row d³ or high-spin d⁵ ions in our tests, it missed the measured anisotropy by up to 0.35 meV per magnetic atom. On eight of those in the DFT code, second variation missed by up to 0.13 meV, which was half of that crystal's measured value, and gave the wrong sign for one with a tiny anisotropy. r²SCAN has no unique form for spins that can tilt. On 60 random magnets with small cells, in the DFT code but with older PAW data and coarser k-meshes, the spin–orbit part in its multicollinear form, which we trust less, differed from the projected form's by a median of 21%, and had the other sign for 6. In the projected form, second variation came within 10% of self-consistent runs for 56 of the 58 of those that had both."}, "notes": ["These values belong to the calculated collinear order, which may well not be the real one, and another order would have others.", "The anisotropy is for 0 K, and includes the dipolar energy. We haven't tested the orbital moments against measurements.", "The remaining notes are on the crystal's structure and ground state.", "r²SCAN can choose the wrong magnetic order, or give one to a crystal that really has none."], "caution": "The crystal's structure or ground state is in some doubt; see the notes after the results.", "values": {"anisotropy_constant_MJ_per_m3": 0.025, "anisotropy_energy_meV_per_magnetic_atom": 0.03, "easy_axis": "[−0.05 0.05 1]", "hard_axis": "[0.48 1 −0.01]", "direction_is_clear_of_the_known_error": false, "orbital_moments_μB": {"spins along [−0.05 0.05 1]": {"Cr": -0.029}, "spins along [1 0.03 0.02]": {"Cr": -0.027}}}, "structure": {"cell": {"a": 4.991, "c": 9.086}, "sites": [["Cs", "1a", 0, 0, 0], ["Cr", "1b", 0, 0, 0.5], ["Se", "2d", "1/3", "2/3", 0.3137], ["O", "2d", "1/3", "2/3", 0.1356], ["O", "6g", 0.0369, 0.3349, 0.3709]], "relaxed_in": "r²SCAN", "starting_structure": "a calculated one, made by putting other elements into a structure from the Materials Project or the Crystallography Open Database and relaxing it with the learned potential PET-OMat"}, "ground_state": {"method": "r²SCAN", "program": "dft", "energy_above_hull_meV_per_atom": 0, "magnetic_order": "antiferromagnetic"}, "notes_on_the_results": {"notes": ["In the calculated order, spins are opposed in 2/3 of the Cr–Cr pairs at 4.99 Å. The real crystal's pattern can be another.", "Spin–orbit coupling is added to the collinear state by second variation. In r²SCAN the spin moments within atomic spheres are Cr ±2.40 μB. Without spin–orbit coupling, and on a rough k-mesh, the gap is about 2.9 eV.", "The easiest direction comes out as [−0.05 0.05 1]. Spins along [1 0.03 0.02] cost 0.0303 meV per magnetic atom more, and along [0.48 1 −0.01], the hardest, 0.0489. The barrier between the first two is K = 0.0248 MJ/m³. K is less than semilocal functionals usually miss by in an insulator, so which direction is easier isn't settled. The order has less symmetry than the crystal, and this is for the domain whose spins are reversed by the shortest step along [110] and kept by that along a.", "In meV per magnetic atom, the energy along [1 0.03 0.02] less that along [−0.05 0.05 1] is made of +0.0343 from spin–orbit coupling in second variation and −0.0040 from the dipolar fields between the atoms (without a sample's shape). Half the change in each element's spin–orbit energy is Cs −0.0008, Cr +0.0190, Se +0.0120, O +0.0042. That splits what two elements cause together equally between them, and would add up to the first part if second order were exact.", "Orbital moments are means over a site's atoms, projected on orthogonalised (Löwdin) atomic orbitals, in second variation, and positive where parallel to the atom's spin.", "The dipolar part is summed over the spin density of the run without spin–orbit coupling. It leaves out each atom's field on itself, taking an atom to be all the points that lie nearest to it. With touching spheres as the atoms, it would be −0.0055 meV per magnetic atom, in place of −0.0040.", "In its projected form, r²SCAN sees the spin density only along the direction that is being tested, so a tilt of the spins away from that direction has no exchange field.", "The finest k-mesh has 320 points, with a smearing of 0.05 eV. The directions are compared by their free energies at that smearing. The PAW data and the cutoff, of 594 eV, are the defaults of the DFT code.", "The remaining notes are on the crystal's structure and ground state.", "Without a U, the gap in r²SCAN of a compound with moments on an open d shell can be several times too narrow."]}, "run_times": {"this_property": ["r²SCAN single point (24 atoms, 40 k-points, spin-polarised): 44 s on 8 vCPUs (Intel Xeon).", "NumPy and SciPy, dipolar sum over the spin density: 11 s on 8 vCPUs (Intel Xeon).", "r²SCAN single point with force-theorem magnetic anisotropy, continued from the converged state, 2 runs (24 atoms, 40 k-points, spin-polarised): 1.7 min and 7.6 min (320-point k-mesh for the non-self-consistent bands) on 8 vCPUs (Intel Xeon).", "Together these used 81 vCPU-minutes."]}}